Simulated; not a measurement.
{"formula": "Sr2BiAlTe5", "space_group": "Cmc2_1", "property": "large polarons", "method": {"name": "r²SCAN+rVV10, by Fröhlich's model and Feynman's solution of it, from the band masses, the Born charges and the vibrations at Γ, with the response to a field in r²SCAN", "program": "dft", "known_error": "In our tests on six simple semiconductors and halides, the electrons' coupling lay within 20% of the value that follows from measurements in five (listed by Devreese, arXiv:cond-mat/0004497) and was half of it in CuCl (whose measured phonon we took from memory), and holes, edges of d or f bands and compounds of Pb, Bi or Po weren't tested."}, "notes": ["Spin–orbit coupling is left out. Where an edge is made of the levels of Bi or Te, other than s levels, it can change that carrier's mass severalfold, and the other values change with the mass.", "Masses are in electron masses, at the polar phonons' energy from each band edge, and α is the Fröhlich coupling. The model leaves out short-range forces, which can trap a carrier whatever its α.", "Here k is in the reciprocal vectors of the cell that is given.", "The remaining notes are on the crystal's structure and ground state.", "Without spin–orbit coupling, the gap in r²SCAN+rVV10 of a compound of Pb, Bi or Po can be far wider than the real one, as it is in PbTe and Bi₂Te₃.", "With spin–orbit coupling a gap in r²SCAN+rVV10 is usually too narrow, so it needn't be nearer the real one than the gap without."], "caution": "Some of these results are doubtful; see the notes after them.", "structure": {"cell": {"a": 4.393, "b": 19.817, "c": 13.879}, "sites": [["Sr", "4a", 0, 0.1132, 0], ["Sr", "4a", 0, 0.1248, 0.356], ["Bi", "4a", 0, 0.2058, 0.6531], ["Al", "4a", 0, 0.4417, 0.2587], ["Te", "4a", 0, 0.0371, 0.6514], ["Te", "4a", 0, 0.2856, 0.9996], ["Te", "4a", 0, 0.3151, 0.3192], ["Te", "4a", 0, 0.3555, 0.6765], ["Te", "4a", 0, 0.4943, 0.9198]], "relaxed_in": "r²SCAN+rVV10", "starting_structure": "a calculated one from the Alexandria database"}, "values": {"electron_frohlich_coupling": null, "electron_polaron_binding_meV": null, "electron_polaron_mass_m_e": null, "hole_frohlich_coupling": null, "hole_polaron_binding_meV": null, "hole_polaron_mass_m_e": null, "mean_longitudinal_polar_phonon_meV": null}, "ground_state": {"method": "r²SCAN+rVV10", "program": "dft", "energy_above_hull_meV_per_atom": 17, "magnetic_order": "none"}, "notes_on_the_results": {"notes": ["A polar vibration is so soft that the coupling depends on small errors in the forces. The lowest polar one lies at 20 cm⁻¹, and its kinetic energy is 67% Te, 21% Bi and 10% Sr. Adding (2.5 meV)² to the square of each vibration's energy changes the coupling by more than our limit of 8%.", "ε∞ is 9.23 and ε₀ is 24.0, and 1/ε∞ − 1/ε₀, as a mean over directions, is 0.0666. The longitudinal polar modes that screen most lie between 7 and 32 meV. One mean stands for them only roughly. Of all this, only ε∞ counts as a value.", "Electrons, at Γ: the conductivity mass is 0.29, and α uses ⟨√m⟩² = 0.35. Summed over the polar modes, α is 1.24, and with a mean phonon of 15 meV the length √(ħ/2mω) is 27.3 Å. The polaron is bound by 18.5 meV, and its mass is 0.38. With the band's anisotropy, the coupling is taken to add to the polaron's mass as α = 1.51 would in a round band. By direction and band, the masses run from about 0.14 to 1.0 or more, so one mass stands for them only roughly. None of these numbers for the electrons counts as a value, since they rest on that soft vibration.", "Holes, at a point near k = (0.2, 1, 0): the conductivity mass is 0.49, and α uses ⟨√m⟩² = 0.51. Summed over the polar modes, α is 1.50, and with a mean phonon of 15 meV the length √(ħ/2mω) is 22.4 Å. The polaron is bound by 22.6 meV, and its mass is 0.65. None of these numbers for the holes counts as a value, since they rest on that soft vibration, and since in r²SCAN+rVV10 another valley at a point near k = (0.22, 0.03, 0), or a flat stretch of the band, lies within 0.05 eV of their edge, and the model leaves that out.", "The lowest vibration at Γ, at 20 cm⁻¹, is too near zero to tell whether the crystal would distort."]}, "run_times": {"this_property": ["r²SCAN+rVV10 finite-difference Γ-point phonons with their ground state (18 atoms, 24 k-points): 2.5 min on 16 vCPUs (AMD EPYC).", "r²SCAN DFPT permittivity and Born charges with their ground state (18 atoms, 24 k-points, 162-point k-mesh for the density and further k-points of its own for the field's response): 1.9 min on 16 vCPUs (AMD EPYC).", "r²SCAN+rVV10 single point with band energies, 4 runs (18 atoms, 20 k-points): from 19 s (bands at 19 k-points) to 51 s (bands at 98 k-points) on 16 vCPUs, summing to 2.1 min.", "Together these used 1.7 vCPU-hours."]}}